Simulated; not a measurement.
{"material": "bilayer TiNbS₄", "family": "van der Waals bilayers", "design": {"layer": "TiNbS4"}, "joint": "bilayer TiNbS₄", "method": "Two layers in vacuum, at 0 K, with their atoms and lattice relaxed in r²SCAN+rVV10 (PAW, 500 eV, and 700 eV for the lattice). They are also pressed up to 1.2 Å closer and relaxed again, and the lower minimum is kept. Stiffnesses are those between the layers' centres of mass, with each plane of atoms free to move as a whole, and that for shear is the mean of two directions. The parted layers keep the joint's lattice. Where a crystal has two unlike gaps that alternate, only one is calculated. Band gaps are found on a k-mesh, where any spin–orbit shift is r²SCAN's, and any shift to HSE06 is interpolated from a mesh that may be coarser. Energies and forces have no spin–orbit coupling or dipole correction. No other stacking, magnetic order or charge-density wave is sought.", "check_against_measurements": {"summary": "Against the shear modes of few-layer graphene, hBN and 18 stacks of chalcogenides, measured by Raman scattering or pump and probe, the mean shear stiffness was 38% off in a change between two of them, and it met the check's bar only without Bi₂Te₃ (Zhao et al., 2014), which had been set aside beforehand. It was too low in every case, and by 26 to 62% in the tellurides, among them MnBi₂Te₄ (Bartram et al., 2022), the only magnet or ternary, and one crystal's softer direction was threefold off (Froehlicher et al., 2017). Against breathing modes the normal stiffness was too low in 17 of 20 crystals, and most of its error is from Bi₂Te₃ and MnBi₂Te₄, whose measurements others contradict. The gap was 0.15 Å wider on average than 26 bulk crystals' (Crystallography Open Database), or 0.08 Å without the four whose outermost atoms are pnictogens. The work of separation missed its bar, and at 0.19 J/m² off in a change did no better than predicting none.", "properties": {"shear stiffness": {"bar": "met", "least_change_taken_as_resolved": "40%"}, "normal stiffness": {"bar": "missed, with an error in a change of 76% on all 20 crystals, against a bar of 28%, and 104% for predicting no change", "least_change_taken_as_resolved": "80%"}, "gap between the layers": {"bar": "missed, with an error in a change of 0.33 Å, against a bar of 0.15, and 0.64 for predicting no change", "least_change_taken_as_resolved": "0.35 Å"}}, "failed": {"work of separation": "an error in a change of 0.19 J/m², against a bar of 0.10 and 0.19 for predicting no change"}}, "start": "The layers began as they lie in a library's structure of the crystal, which a learned potential had relaxed. The library doesn't list that structure as measured. Their gap began at 3.27 Å. Once relaxed, they were pressed 1.2 Å closer and relaxed again, which led to the same energy, within 0.002 J/m².", "spins": "The calculation has no spin polarisation.", "k_mesh": [16, 9], "values": {"normal_stiffness_GPa_per_nm": 75.4, "breathing_mode_per_cm": 43.5, "breathing_mode_share_of_rigid_motion": 1.0, "shear_stiffness_GPa_per_nm": 24.6, "shear_modes_per_cm": [23.9, 25.8], "gap_between_outermost_nuclei_angstrom": 2.884, "nearest_atoms": "S–S", "nearest_distance_angstrom": 3.47, "work_of_separation_J_per_m2": 0.347, "rigid_pull_angstrom_and_J_per_m2": [[-0.3595, 0.0745], [-0.1795, 0.0153], [0.0005, 0.0], [0.1805, 0.0105], [0.3605, 0.0346], [0.5405, 0.0648], [0.7205, 0.0964], [0.9005, 0.1268], [1.0805, 0.1545]], "one_layer_as_it_lies_in_the_joint": {"method": "r²SCAN+rVV10 without spin–orbit coupling", "band_gap_eV": 0}, "bilayer": {"method": "r²SCAN+rVV10 without spin–orbit coupling", "band_gap_eV": 0}}, "structure_before_relaxing": {"lattice_angstrom": [[3.3764, 0.0, 0.0], [0.0, 5.8809, 0.0], [0.0, 0.0, 25.92]], "symbols": ["Ti", "S", "Nb", "S", "S", "S", "Ti", "S", "Nb", "S", "S", "S"], "positions_angstrom": [[0.0, 0.0, 9.813], [1.688, 4.928, 8.338], [1.688, 2.94, 9.813], [1.688, 0.953, 11.288], [0.0, 3.956, 11.324], [0.0, 1.925, 8.302], [1.688, 2.954, 16.107], [0.0, 2.002, 14.632], [0.0, 0.014, 16.107], [0.0, 3.907, 17.582], [1.688, 1.03, 17.618], [1.688, 4.879, 14.596]], "layer": [0, 0, 0, 0, 0, 0, 1, 1, 1, 1, 1, 1]}, "structure": {"lattice_angstrom": [[3.3832, 0.0, 0.0], [0.0, 5.878, 0.0], [0.0, 0.0, 25.92]], "symbols": ["Ti", "S", "Nb", "S", "S", "S", "Ti", "S", "Nb", "S", "S", "S"], "positions_angstrom": [[0.0, -0.002, 10.032], [1.692, 4.919, 8.575], [1.692, 2.936, 10.032], [1.692, 0.958, 11.487], [0.0, 3.948, 11.518], [0.0, 1.926, 8.54], [1.692, 2.956, 15.888], [0.0, 1.995, 14.433], [0.0, 0.017, 15.888], [0.0, 3.912, 17.344], [1.692, 1.027, 17.379], [1.692, 4.883, 14.402]], "layer": [0, 0, 0, 0, 0, 0, 1, 1, 1, 1, 1, 1]}, "run_times": ["r²SCAN+rVV10 relaxation of the lattice in the DFT code, 2 runs (12 atoms): 93 to 238 s each on 16 vCPUs (Intel Xeon).", "r²SCAN+rVV10 relaxation (12 atoms): 16 s on 16 vCPUs (Intel Xeon).", "r²SCAN+rVV10 relaxation, 2 runs (6 atoms): 207 to 211 s each on 4 vCPUs (Intel Xeon).", "r²SCAN+rVV10 single points, 6 runs (12 atoms): 73 to 204 s each on 16 vCPUs (AMD EPYC).", "r²SCAN+rVV10 band edges, 2 runs (6 to 12 atoms): 7 to 13 s each on 16 vCPUs (AMD EPYC)."]}